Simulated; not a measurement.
{"formula": "K2TiSnO4", "space_group": "Pmmn", "property": "Bader charges", "method": {"name": "r²SCAN, with Bader's analysis of the density", "program": "our DFT code", "known_error": "In our tests on over 100 crystals, our DFT code's and VASP's mean charges of an element differed by 0.01 e in the median, and by about 0.3 e at most, in perchlorates, where our DFT code's match a calculation with all the electrons."}, "notes": ["A Bader charge is not an oxidation state: in a salt it's usually smaller, and in an alloy it also counts how the atoms share the space.", "Our own script averages the atoms' charges, and gives any maximum of the density on a bond between two like atoms of a non-metal or metalloid to those atoms.", "The values leave out spin–orbit coupling.", "The remaining notes are on the crystal's structure and ground state.", "The gap in r²SCAN is typically 20 to 30% too narrow, by our tests."], "structure": {"origin_choice": 2, "cell": {"a": 5.865, "b": 7.889, "c": 6.126}, "sites": [["K", "4e", 0.25, 0.5131, 0.2407], ["Ti", "2a", 0.25, 0.25, 0.6462], ["Sn", "2b", 0.25, 0.75, 0.7705], ["O", "4e", 0.25, 0.0555, 0.7976], ["O", "4f", 0.5028, 0.25, 0.4662]], "relaxed_in": "r²SCAN", "starting_structure": "a calculated one from the Alexandria database"}, "values": {"mean_charges_e": {"K": 0.83, "Ti": 2.18, "Sn": 1.37, "O": -1.3}, "mean_basin_volumes_Å3": {"K": 19.3, "Ti": 8.4, "Sn": 24.7, "O": 17.5}}, "ground_state": {"method": "r²SCAN", "program": "our DFT code", "energy_above_hull_meV_per_atom": 52, "magnetic_order": "none"}, "run_times": {"this_property": ["Our DFT code, r²SCAN single point with Bader charges (16 atoms, 144 k-points): 15 s on 4 vCPUs (AMD EPYC)."]}}